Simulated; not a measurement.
{"formula": "K2U2VSe6", "space_group": "C2/m", "property": "band gap", "method": {"name": "HSE06, without phonons or spin–orbit coupling", "program": "dft", "known_error": "We have no test on such magnets, and in our tests on four magnetic dioxides of actinides HSE06 missed the measured gap by 0.3 eV on average."}, "notes": ["The least direct gap is taken within one spin.", "HSE06's band edges were sought on its k-mesh, at points where the ground state's bands lie at or near their edges, and where its own levels pointed to a narrower gap. So a place that symmetry doesn't fix is usually taken from those bands, and is only rough.", "HSE06 can open a false gap in a magnetic chalcogenide, pnictide or intermetallic compound of V, Cr, Fe, Co or Ni that is really a metal, or make a real gap far too wide: in one of our tests three times the measured one.", "HSE06 with spin–orbit coupling isn't set up here for magnets.", "Spin–orbit coupling, which is left out, splits a partly filled f shell, and may change this gap markedly.", "Coordinates of k are in the reciprocal axes of the conventional cell.", "The remaining notes are on the crystal's structure and ground state.", "A partly filled 5f shell has several states in r²SCAN, and a calculation can end in one that is up to 0.1 eV per atom above the lowest, with another gap and another ranking of the magnetic orders.", "The ground state's moments on uranium are the spins alone, without the orbital moments that spin–orbit coupling brings. The real moments on uranium, and their order, may be quite different, or they may vanish.", "r²SCAN puts the filled 5f levels of uranium too high and the empty ones too low, so the real gap may be much wider than r²SCAN's.", "r²SCAN+rVV10 can choose the wrong magnetic order, or give one to a crystal that really has none."], "caution": "Some of these results are doubtful; see the notes after them.", "values": {"band_gap_eV": 1.71, "gap_type": "indirect", "valence_top_at": "zone-boundary point k = (0, 1, 0)", "conduction_bottom_at": "zone-boundary point k = (0, 0, 0.5)", "least_direct_gap_eV": 1.85, "least_direct_gap_at": "near k = (0, 0.67, 0)", "band_gap_with_spin_orbit_eV": null}, "structure": {"cell": {"a": 6.984, "b": 12.019, "c": 8.077, "beta": 107.05}, "sites": [["K", "4g", 0, 0.1699, 0], ["U", "4h", 0, 0.3324, 0.5], ["V", "2c", 0, 0, 0.5], ["Se", "4i", 0.2493, 0, 0.2997], ["Se", "8j", 0.2297, 0.1581, 0.701]], "relaxed_in": "r²SCAN+rVV10", "starting_structure": "a calculated one from the Alexandria database"}, "ground_state": {"method": "r²SCAN+rVV10", "program": "dft", "energy_above_hull_meV_per_atom": 36, "band_gap_eV": 0.11, "band_gap_with_spin_orbit_eV": 0.0, "magnetic_order": "ferromagnetic", "kind_of_order_is_decided_in_this_method": false}, "notes_on_the_results": {"notes": ["Both edges belong to the majority spin.", "HSE06's state is the lower of two that were found with the d or f orbitals filled differently, by 4 meV per atom.", "The remaining notes are on the crystal's structure and ground state.", "The magnetic order is undecided, since the lowest states are too close to rank with confidence."]}, "run_times": {"this_property": ["HSE06 single point with band energies, 2 runs (11 atoms, 3×3×3 k-mesh, bands at 7 k-points, spin-polarised): 16 to 22 min each on 16 vCPUs.", "PBEsol+U single point, 6 runs (11 atoms, 12 k-points, spin-polarised): 25 s to 4.6 min each on 4 vCPUs (Intel Xeon), summing to 18 min.", "PBEsol+U search for the lowest filling of the orbitals (11 atoms, 12 k-points, spin-polarised, light settings): 9.2 min on 4 vCPUs (Intel Xeon).", "Together these used 12 vCPU-hours."]}}